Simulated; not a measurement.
{"formula": "Ti3Ru2Sn3", "space_group": "P-62m", "property": "Mössbauer parameters", "of": {"nucleus": "99Ru"}, "method": {"name": "r²SCAN", "program": "dft", "known_error": "In our tests its isomer shifts missed 11 measured ones by 0.06 mm/s on average, of a range of 1.9."}, "notes": ["The parameters are for atoms at rest. Velocities are for the γ ray of 89.4 keV. The coupling is eQVzz, for the excited level's tabulated quadrupole moment Q of +231 mb (Stone, IAEA, INDC(NDS)-0833, 2021).", "The isomer shift is against Ru metal, from the density at the nucleus by a straight line that is fitted to the measured shifts of 11 sites. Four of those are complex ions, which we calculated in salts of our own choice. We haven't compared this nucleus's calculated couplings with measured ones.", "Spin–orbit coupling is left out, which can move the gradients at and beside Sn. In our tests it moved some heavy elements' by next to nothing, and Bi's in Bi₂Se₃ by over half.", "The remaining notes are on the crystal's structure and ground state.", "r²SCAN puts grey tin, the reference for Sn, about 0.1 eV per atom too far below white tin, the metal (against the real difference in Mehl et al., arXiv:2010.07168). So a metal's formation energy can be about 0.1 eV too high for each Sn atom, as our fit to measured intermetallics also finds, with a wide scatter. That changes its energy above the hull only where elemental Sn is a competing phase."], "structure": {"cell": {"a": 7.291, "c": 3.082}, "sites": [["Ti", "3f", 0.4014, 0, 0], ["Ru", "2d", "1/3", "2/3", 0.5], ["Sn", "3g", 0.747, 0, 0.5]], "relaxed_in": "r²SCAN", "starting_structure": "a calculated one from the Alexandria database"}, "values": {"sites": {"Ru": {"isomer_shift_mm_per_s": -0.16, "quadrupole_coupling_mm_per_s": 0.19, "Vzz_1e21_V_per_m2": 2.4, "asymmetry": 0, "Vzz_axis": "along c"}}}, "ground_state": {"method": "r²SCAN", "program": "dft", "energy_above_hull_meV_per_atom": 99, "magnetic_order": "none"}, "notes_on_the_results": {"notes": ["By Löwdin's projections, Ru's d orbitals hold 7.49 electrons, and dxy + dx²−y² − (dxz + dyz)/2 − dz² is +0.14, with z along the axis of Vzz. These counts move charge from anions to cations, so they compare only between sites with like neighbours, and to about 0.03 electron. A positive imbalance makes Vzz more positive, but uneven p orbitals, which aren't counted, often outweigh it."]}, "run_times": {"this_property": ["r²SCAN single point with electric field gradients (8 atoms, 3,146 k-points): 30 s on 16 vCPUs (Intel Xeon).", "r²SCAN single point with electric field gradients (8 atoms, 1,701 k-points): 68 s on 4 vCPUs (Intel Xeon).", "r²SCAN single point (8 atoms, 784 k-points): 47 s on 4 vCPUs (Intel Xeon).", "Together these used 16 vCPU-minutes."]}}